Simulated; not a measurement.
{"formula": "SrPbMn2Cl8", "space_group": "I-4m2", "property": "orbital make-up of the electronic states", "method": {"name": "r²SCAN+U+rVV10 (U = 1.7 eV on Mn), with Löwdin's projections of the states", "program": "our DFT code", "known_error": "In our tests on eleven compounds of Cr to Ni, VASP's U, which acts on other orbitals than our DFT code's, gave the d states 1 to 9 points more of the valence edge, in one made the lowest empty state another band's, and moved the d states' centre up by up to 0.4 eV and the anion's p down by up to 0.6 in the five where those were compared, while another choice of orbitals often changes a share by 10 to 60% of itself."}, "notes": ["Our DFT code projects the states on free atoms' orbitals, made orthogonal by Löwdin's method, and our own script averages over energy, so counts and shares are approximate.", "A shell's centre is the mean energy of the middle 80% of its filled states, over all its element's atoms, and its marks are the means around their 10% and 90% points. Its count includes its share of the bonds, so a formally empty shell has one too.", "Energies are from the valence-band top, and states are counted down to −12 eV, or −17 for Pb 6s, Pb 6p and Cl 3p. A shell may have gaps between its marks, so its centre is a mean and needn't be a level. Weight in a distant band can pull a mark far out, and the centre too.", "The U lowers the filled states of the shell that it acts on and raises the empty ones, so these figures depend on its size.", "The shares of the highest filled and the lowest empty state are means over any states that are degenerate with them. Those within 0.3 eV can differ, since a flatter band nearby can outweigh that state.", "The rest of the states lies in shells that aren't named, such as most elements' outer s, or in no orbital, as between the atoms. Most metals' empty p shells aren't projected on, so their neighbours' counts and shares take in part of that weight.", "The empty d shell of Sr is projected on for the shares, and not for the counts.", "The d shell of Sr is wide enough to take in part of the neighbours' states, so its weight in the filled states can be too high.", "These states are calculated without spin–orbit coupling, which would split Pb 6p.", "The remaining notes are on the crystal's structure and ground state.", "In our tests on five chlorides and bromides, the gap in r²SCAN with a U was up to 1.5 eV too narrow.", "With spin–orbit coupling a gap in r²SCAN+U+rVV10 is usually too narrow, so it needn't be nearer the real one than the gap without.", "r²SCAN+U+rVV10 can choose the wrong magnetic order, or give one to a crystal that really has none."], "structure": {"cell": {"a": 9.207, "c": 8.392}, "sites": [["Sr", "2a", 0, 0, 0], ["Pb", "2c", 0, 0.5, 0.25], ["Mn", "2b", 0, 0, 0.5], ["Mn", "2d", 0, 0.5, 0.75], ["Cl", "8i", 0.1873, 0, 0.691], ["Cl", "8i", 0.3122, 0, 0.0597]], "relaxed_in": "r²SCAN+U+rVV10 (U = 1.7 eV on Mn)", "starting_structure": "a calculated one from the Alexandria database"}, "values": {"filled_shells": {"Pb 6s": {"electrons_per_atom": 2.0, "centre_eV": -6.25, "lower_mark_eV": -7.4, "upper_mark_eV": -1.2}, "Pb 6p": {"electrons_per_atom": 1.2, "centre_eV": null, "lower_mark_eV": null, "upper_mark_eV": -1.7}, "Mn 3d": {"electrons_per_atom": 5.2, "centre_eV": -2.61, "lower_mark_eV": -4.0, "upper_mark_eV": -0.5}, "Cl 3p": {"electrons_per_atom": 5.7, "centre_eV": -2.1, "lower_mark_eV": -3.8, "upper_mark_eV": -0.9}}, "shares_within_0.3_eV_of_the_valence_band_top_percent": {"Cl 3p": 63, "Mn 3d": 28, "Pb 6s": 6, "Pb 6p": 1, "the rest": 2}, "shares_within_0.3_eV_of_the_conduction_band_bottom_percent": {"Pb 6p": 49, "Mn 3d": 29, "Cl 3p": 5, "Sr 4d": 2, "the rest": 14}, "shares_of_the_highest_filled_state_percent": {"Cl 3p": 65, "Mn 3d": 26, "Pb 6s": 9, "the rest": 1}, "shares_of_the_lowest_empty_state_percent": {"Pb 6p": 58, "Cl 3p": 5, "Sr 4d": 5, "Mn 3d": 1, "the rest": 31}}, "ground_state": {"method": "r²SCAN+U+rVV10", "program": "our DFT code", "energy_above_hull_meV_per_atom": 85, "magnetic_order": "ferrimagnetic"}, "notes_on_the_results": {"notes": ["Part of Pb 6p lies far down, among the s bands, which pull its lower mark down to −14.4 eV, and can pull its centre too, which comes out at −4.95 eV, so neither is given as a value.", "The remaining notes are on the crystal's structure and ground state.", "Its opposed Mn moments are equal, as in an antiferromagnet, and it counts as ferrimagnetic only because no symmetry relates their sites."]}, "run_times": {"this_property": ["Our DFT code, r²SCAN+U+rVV10 single point with density of states, 2 runs (12 atoms, 4×4×4 k-mesh, 9×9×9 k-mesh for the density of states, spin-polarised): 33 to 56 s each on 16 vCPUs.", "Of these, the runs added for the analysis of the shells (methods run: r²SCAN+U+rVV10) used 8.8 vCPU-minutes.", "Of these, the runs added for the analysis of the band edges (methods run: r²SCAN+U+rVV10) used 15 vCPU-minutes.", "A calculation may also rest on runs that weren't added for it."]}}